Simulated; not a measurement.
{"formula": "Na2(HPO3F)2·5H2O", "space_group": "C2/c", "property": "orbital make-up of the electronic states", "method": {"name": "r²SCAN+rVV10, with Löwdin's projections of the states", "program": "our DFT code", "known_error": "In our tests on 61 crystals, our DFT code and VASP agreed within 0.05 eV on a centre and 1 point on a share nine times in ten, but another choice of orbitals often changes a share by 10 to 60% of itself, and typically moves a centre by 0.1 eV, or by 0.3 for an early metal's d and 0.7 for a metal's p."}, "notes": ["Our DFT code projects the states on free atoms' orbitals, made orthogonal by Löwdin's method, and our own script averages over energy, so counts and shares are approximate.", "A shell's centre is the mean energy of the middle 80% of its filled states, over all its element's atoms, and its marks are the means around their 10% and 90% points. Its count includes its share of the bonds, so a formally empty shell has one too.", "What a shell has below the lowest energy that is counted, as in the 2s bands of N, O and F, is left out, so its count can be short.", "Energies are from the valence-band top, and states are counted down to −12 eV. A shell may have gaps between its marks, so its centre is a mean and needn't be a level. Weight in a distant band can pull a mark far out, and the centre too.", "The shares of the highest filled and the lowest empty state are means over any states that are degenerate with them. Those within 0.3 eV can differ, since a flatter band nearby can outweigh that state.", "The remaining notes are on the crystal's structure and ground state.", "The gap in r²SCAN+rVV10 is typically 20 to 30% too narrow, by our tests."], "caution": "Some of these results are doubtful; see the notes after them.", "structure": {"cell": {"a": 19.17, "b": 5.166, "c": 12.349, "beta": 110.48}, "sites": [["Na", "8f", 0.02, 0.0876, 0.3802], ["H", "8f", 0.0406, 0.4448, 0.7584], ["H", "8f", 0.0836, 0.3738, 0.0152], ["H", "8f", 0.1133, 0.1293, 0.0884], ["H", "8f", 0.1531, 0.3955, 0.4374], ["H", "8f", 0.1568, 0.2666, 0.554], ["H", "8f", 0.2326, 0.51, 0.812], ["P", "8f", 0.164, 0.1607, 0.7842], ["O", "4e", 0, 0.435, 0.25], ["O", "8f", 0.0676, 0.2056, 0.0354], ["O", "8f", 0.0849, 0.112, 0.7695], ["O", "8f", 0.1233, 0.3469, 0.4835], ["O", "8f", 0.1831, 0.4522, 0.8171], ["O", "8f", 0.19, 0.0774, 0.6875], ["F", "8f", 0.2151, 0.0135, 0.895]], "relaxed_in": "r²SCAN+rVV10", "starting_structure": "a calculated one from the Materials Project"}, "values": {"filled_shells": {"H 1s": {"electrons_per_atom": 0.4, "centre_eV": -5.95, "lower_mark_eV": -7.7, "upper_mark_eV": -3.2}, "P 3p": {"electrons_per_atom": 1.1, "centre_eV": -4.84, "lower_mark_eV": -7.5, "upper_mark_eV": -1.7}, "O 2p": {"electrons_per_atom": 5.0, "centre_eV": -2.45, "lower_mark_eV": -6.4, "upper_mark_eV": -0.3}, "F 2p": {"electrons_per_atom": 5.5, "centre_eV": -4.73, "lower_mark_eV": -7.6, "upper_mark_eV": -2.3}}, "shares_within_0.3_eV_of_the_valence_band_top_percent": {"O 2p": 97, "F 2p": 1, "the rest": 1}, "shares_within_0.3_eV_of_the_conduction_band_bottom_percent": {"H 1s": 30, "O 2p": 3, "P 3p": 1, "F 2p": 1, "the rest": 65}, "shares_of_the_highest_filled_state_percent": {"O 2p": 97, "F 2p": 1, "P 3p": 1, "the rest": 1}, "shares_of_the_lowest_empty_state_percent": {"H 1s": 30, "O 2p": 1, "P 3p": 1, "F 2p": 1, "the rest": 67}}, "ground_state": {"method": "r²SCAN+rVV10", "program": "our DFT code", "energy_above_hull_meV_per_atom": 8, "magnetic_order": "none"}, "notes_on_the_results": {"notes": ["The rest of the states lies in shells that aren't named, such as most elements' outer s, or in no orbital, as between the atoms. At the conduction-band bottom it is so large that the named shells are a poor description. Most metals' empty p shells aren't projected on, so their neighbours' counts and shares take in part of that weight."]}, "run_times": {"this_property": ["Our DFT code, r²SCAN+rVV10 single point with density of states (58 atoms, 75 k-points, 605-point k-mesh for the density of states): 2.3 min on 16 vCPUs (AMD EPYC)."]}}